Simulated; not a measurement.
{"film": "Cu", "face": "Cu(111)", "precursor": "[Cu(Me-amd)]2", "co_reactants": ["Al(CH3)3"], "abbreviations": {"HMe-amd": "N,N'-dimethylacetamidine, C4H10N2", "Me-amd": "N,N'-dimethylacetamidinate, C4H9N2"}, "about": "A calculated cycle of thermal atomic layer deposition (ALD), in growth on one face of the film itself, so it says nothing of nucleation on another material. Its values are calculated, and use a measurement only where they say so. The precursor and the process may never have been tried, and volatility wasn't calculated. * marks an adsorbed species, (g) a gas and (s) a solid. Formulas show which atoms are joined, and no multiple bonds.", "caveat": "In rev-vdW-DF2's tests of this slab with Cl, CO and an adatom, a finer k-mesh than the energies' moved an energy of adsorption by up to 0.02 eV (1.4%), a wider cell (where the site was the same) by 0.03 eV (2.2%), and more held layers by 0.04 eV (3.0%), where the percentages are of those energies' mean size.", "series": ["Thermal ALD on Cu(111) with Al(CH3)3, in which the metal's precursor changes", "Thermal ALD on Cu(111) from [Cu(Me-amd)]2, in which the co-reactant changes", "Thermal ALD from [Cu(Me-amd)]2 and Al(CH3)3, in which the film or its face changes"], "conditions": "[Cu(Me-amd)]2 at 10 Pa for 2 s, then Al(CH3)3 at 100 Pa for 10 s, each followed by 5 s in vacuum. Single Cu(Me-amd) units are in equilibrium with larger molecules, which are taken to land as such units with no barrier. Single Al(CH3)3 units are in equilibrium with larger molecules, which are taken to land as such units with no barrier.", "method": {"slab": "The slab was cut from the crystal at rev-vdW-DF2's lattice (a = 3.608 Å), and is 6.2 Å thick, with its lowest 50% of atoms held.", "dft": "Plane-wave PAW DFT in our DFT code. Each adsorbed fragment and each step was calculated alone on a slab about 11 to 14 Å wide. Learned potentials proposed poses and paths, and rev-vdW-DF2 gave the structures and the adsorbates' harmonic vibrations. r²SCAN+rVV10, optB88-vdW and RPBE are single points on those. optB88-vdW is close kin to rev-vdW-DF2, so their agreement shows little. RPBE has no dispersion, and can leave a molecule unbound on those structures, which acts as a false barrier to its landing, so its kinetics means little for bulky precursors.", "network": "The steps were listed by rule: the loss of each ligand, the scissions of small fragments, chosen transfers of H and of ligands, and the ways to volatile products. A step outside that list may be faster. A metal complex or silane that any of our cycles doses is taken only in the pose in which it lands, even where a step makes it on the face. Some have a form that is lower by 0.2 to about 2 eV, so such a step can be far too slow. A larger ligand breaks down only by the one or two routes that a rough search with the learned potential PET-MAD found easiest, and takes H in one order. That choice matters: for one Ru precursor, adding other cycles' carbon fragments cut the growth 7 to 600 times, and the precursor's own deposition thousands of times. The co-reactant by itself runs on all this cycle's steps, which depend on the precursor's ligands, so its own deposit, and whether growth counts as self-limited, can differ greatly between cycles on one face.", "rates": "Harmonic transition-state theory, on the adsorbates' own modes less a saddle's lowest, with those under 50 cm⁻¹ raised to that, and ideal gases with their full entropy. There's no tunnelling, and equivalent paths count once. Diffusion and a molecule's landing in its adsorbed state are assumed to have no barrier. An atom joins or leaves a solid, with no barrier, as a bare adatom. On a flat face a lone one usually lies well above the solid, so the last ligand may leave more easily at a real step or island. A metal atom can also do so with one of the face's O, as at a kink, and in a further run with one halogen. Either can give etching, which may or may not be real. Where DFT's layers of a compound film's own elements, or of Al or Zn, gather into islands, atoms also pass straight between those and the solids, which can speed etching as well as growth, though a step's values are a lone adatom's. Other atoms first have to leave theirs.", "simulation": "Our own mean-field rate equations, with 15 sites a nm² and nothing fitted to measurements, ran from the clean face for up to 100 cycles. Residues can go on building up for thousands, so even a growth that isn't marked as still changing may later fall, or stop. By-products never return, one with a metal, Si or B but no C or H leaves no faster than its vapour pressure in that functional allows (where it isn't also a reactant, and the calculated solids and 100 Pa of O2 can make it up; RPBE's is often many powers of ten above the others', and can give false etching), and the face keeps its structure. In a cycle, residues stay on top and block the face, and a solid that their chemical potentials favour is only noted. The precursor was also run by itself, on the steps that all its cycles on this face share, and once more with its metal's carbides, nitrides, oxides and phosphides free to grow and one atomic layer of the film within reach. Any carbon of its own can also become graphite, with no barrier, in a third such run, and in no other. In those three its own O, and its N except on a nitride, are crowded as its other fragments are. No other solid has a surface of its own, so the model can miss the growth of an oxide that ends a real window. The cycles ended sooner only where they repeated exactly, or were very slow to integrate. Any others are marked as still changing if their deposit varied by over 5% plus 0.005 atoms a nm² in the last 30, unless they swing. A swing's mean can depend on the time steps. Bare foreign adatoms that are under 1e-20 a site name no solid, unless the face also holds islands of them, or bare carbon chains.", "crowding": "A fragment's binding weakens as in DFT's layers of it, or of one with the same two or more atoms other than H, and steeply beyond the densest, which a small cell can make too sharp for a large ligand. Any other, and NH3, is raised by the layer's spreading pressure times its van der Waals footprint, and if it's volatile by at most its binding. Any attraction in DFT's layers is left out, unless single atoms gather into islands. A gas with a calculated vapour pressure counts as volatile above 1e-4 Pa, a sharp switch that can itself start or stop the growth. Only this cycle's own layers lend their curves, so another cycle on this face may crowd the same fragment differently. A molecule that may lie on top of the layer takes almost no room, so one that evaporates slowly can pile up past a layer. A metal complex's saddle is raised as its reactants are, and any other by the mean of its two sides. There are no hydrogen bonds between unlike species, so NH3 and H2O are hindered too much. In 5678 of our rev-vdW-DF2 calculations of a fragment or a saddle in a layer of another, made after this rule was chosen, the mean rise was 0.52 eV, and 0.80 eV by this rule, whose mean error was 0.50 eV (77% of the rises' mean size). 40% of those layers were of O, CO, Cl or F, and 75% on pure metals. A full layer can jam, since a step's products need their whole size in it, which can give a false lack of growth. Growth can be very sensitive to those sizes: making one residue 7% smaller cut one cycle's a hundredfold, and giving fragments that differ only in H their own sizes, in place of one, moved some onsets by over 200 K, in several functionals alike. The model also assumes that H crowds only H, that bare metal atoms crowd only each other, that a co-reactant's own O, N, halogen, Si, B, Al or Zn species crowd only each other (but for O beside a halide or oxide precursor), and that all the rest crowd each other. In DFT's layers those groups do crowd each other. The assumption stands in for a real layer's defects and for reactions on top of it, so the groups' amounts can add up to more than a real face holds. One further run has a single group. Where a layer was calculated in two cells, and its lone fragment binds more strongly in the wider one than in the narrower, that gain is left out, as is any smaller repulsion."}, "checks_against_measurements": ["This model missed our pass mark against published processes (70% of each outcome right, and temperatures within 50 K, better than guessing their median and 75% in order). So did an earlier version, whose cases guided its changes. It ran at its own doses, on flat faces, and is fitted to no case, but wasn't built blind to any. Growth counted, self-limited or not, at any temperature that the paper tried, unless one foreign solid stayed favoured. The figures are rev-vdW-DF2's. Its new cases are too few for a pass. Of 6 processes that grew the metal, it grew it in 3, but all of those are just old cases with one more dose. In 6 that grew an oxide or a nitride, it grew no metal, but nothing else either. For 7 precursors, its temperatures of decomposition were a mean 219 K from the published ones (42% of the absolute temperature; +162 K with its sign), or 120 K (23%; +40 K) if their carbon can become graphite, against 85 K for guessing their median. Many of the published ones are only upper bounds, and one is disputed. On the old cases, which are no test of the changes, it grew the metal in 19 of the 24 that did (RPBE in 4, and rev-vdW-DF2 in 2 if every adsorbate crowds every other), and wrongly in 3 of the 11 that didn't. It was off by 78 K (16%; +58 K) in 18 lowest reported temperatures of growth, against 47 K for guessing, and by 267 K (50%; +255 K) in 8 of decomposition, or 126 K (24%; +37 K) with graphite, against 86 K. Temperatures outside 50 to 650 °C count as those ends, and without graphite 9 of the 15 precursors didn't decompose below 650 °C. Most of the processes that grew the metal burn the ligands of Ru, Rh or Ir, and none confirms the model's growth from a chloride, or of a silicide or an aluminide.", "The model also missed our pass mark on published processes for Co, Cu, Ni, Pt, W and four nitrides, with no silicide or aluminide among them. They were listed beforehand, but the model was then changed after runs on closely related cycles, and a few weren't calculated. In rev-vdW-DF2 it grew the metal in 13 of 15 that did (7 if every adsorbate crowds every other, and 4 in RPBE), though two of those were only a Cu precursor's own decomposition. The count stayed at 13 until more of nitrogen's steps were added, which made it 14, but that came after these results had been seen, so the gain is no test. It grew the metal in just 2 of 12 more that had been set aside as poorer tests. It grew a conducting nitride in 2 of 10 that did, and only from 450 °C. Of 28 that gave an oxide, another nitride or nothing, it wrongly grew the conductor in 11 (4 with that crowding), and nothing in 14. With O₂ or O₃ as the only co-reactant, all 12 processes of Co, Cu, Ni and W really gave oxides, but it gave the metal in 7. It was off by a mean 122 K (23% of the absolute temperature; +89 K with its sign) in 11 lowest reported temperatures of growth, most of all on the nitrides, against 79 K for guessing their median. In 11 temperatures of decomposition, many only bounds and none on Cu or Ni, it was off by 264 K (51%; +264 K), or 135 K (26%; +84 K) with graphite, against 66 K. Those figures count as 650 °C the 2 that didn't grow below that, and the 7 that didn't decompose (1 with graphite).", "Against the tabulated enthalpies of 26 whole reactions of 12 precursors (halides, carbonyls and RuO₄), for each molecule of precursor, the mean absolute error was 1.57 eV (47% of the mean size) in rev-vdW-DF2, 1.59 (47%) in r²SCAN+rVV10, 1.94 (57%) in optB88-vdW and 1.76 (52%) in RPBE. Every one was too far uphill in every method, so the methods' spread doesn't show this error. VASP repeated three of them in all but RPBE, and was a further 0.05 to 0.36 eV uphill (2% to 13% of the error). In rev-vdW-DF2, 93 differences between them of over 0.3 eV (5.1 on average) were 15% off, and 95% had the right sign. So rev-vdW-DF2 missed our pass mark (0.5 eV and 15%). For 3 that burn two precursors' ligands, the mean absolute error was 5.53 eV (8.9% of the mean size) in rev-vdW-DF2, 4.46 (7.1%) in r²SCAN+rVV10, 5.67 (9.1%) in optB88-vdW and 4.88 (7.8%) in RPBE. So rev-vdW-DF2 missed our pass mark (the same).", "Against 15 barriers of small molecules on Ru, Rh, Ir and NiAl, derived from measurements (three are those of functionals that match molecular beams, one of them RPBE), the mean absolute error was 0.41 eV (46% of the mean size) in rev-vdW-DF2, 0.50 (55%) in r²SCAN+rVV10, 0.35 (39%) in optB88-vdW and 0.16 (18%) in RPBE. On average rev-vdW-DF2 put the 7 from the gas 0.56 eV (77%) too low, the 5 splittings on the surface 0.29 eV (31%) too low and the 3 recombinations 0.28 eV (22%) too high. In rev-vdW-DF2, 29 differences between them of over 0.2 eV (0.87 on average) were 58% off, and 86% had the right sign. So rev-vdW-DF2 missed our pass mark (0.2 eV and 25%, with differences under 50% off and 85% right in sign). RPBE met it. Trends between faces are barely tested. No measured case had a halogen, a precursor or a large ligand, or was on Mo or a silicide.", "Against 9 binding energies of H, O and small molecules on Ru, Rh and Ir, derived from measurements, the mean absolute error was 0.33 eV (29% of the mean size) in rev-vdW-DF2, 0.49 (43%) in r²SCAN+rVV10, 0.33 (29%) in optB88-vdW and 0.29 (25%) in RPBE. In rev-vdW-DF2, all of them were too strong. RPBE's error is mostly that of NH₃ and two alkanes, which it binds too weakly or not at all. In rev-vdW-DF2, 7 differences between them of over 0.2 eV (0.61 on average) were 25% off, and 100% had the right sign. So rev-vdW-DF2 missed our pass mark (0.2 eV and 25%, with differences under 50% off and 85% right in sign). Trends between faces are barely tested. No measured case had a halogen, a precursor or a large ligand, or was on Mo or a compound."], "this_network": {"fragments": 56, "steps": {"with a saddle": 83, "with an estimated top": 2}, "layers": 14}, "how_steps_are_given": "Each functional's list is the reaction energy and the barrier (electronic, in eV), and log10 of the rate constant per second at 200, 300 and 400 °C. All are for the bare face, and count from reactants that lie apart, so crowding changes them. A rate is the constant times each reactant's coverage, and a landing's is for one site at its dose's pressure. The bonds and the prefactor are rev-vdW-DF2's, and the prefactor goes with the electronic barrier at 300 °C. The lists of fastest steps rank only scissions, chosen transfers and desorption, and not additions or most other reverse steps, which may be faster.", "cycle": {"simulation": "rev-vdW-DF2's at 100 °C", "outcome": "growth; the deposit rises steeply with a longer dose of [Cu(Me-amd)]2, to several layers", "its last cycle's balance for each Cu atom, to two figures, without traces but with side reactions, which an endless supply of gas can make huge": "0.5 [Cu(Me-amd)]2(g) + 0.81 Al(CH3)3(g) → Cu(s) + 0.82 Al(Me-amd)(CH3)2(g) + 0.17 CH3NC(CH3)NCH2(g) + 0.6 CH3(g) + 0.2 CH4(g)", "route": "One closed route along that cycle's net flows, for one unit of Cu. Others run beside it, so its net reaction needn't be the balance.", "net": {"reaction": "1/2 [Cu(Me-amd)]2(g) + Al(CH3)3(g) → Cu(s) + Al(Me-amd)(CH3)2(g) + CH3(g)", "electronic energy, and free energy at 200, 300 and 400 °C with each gas at 1 bar, in eV": {"rev-vdW-DF2": [-0.2, -0.65, -0.73, -0.8], "r²SCAN+rVV10": [-0.6, -1.05, -1.13, -1.21], "optB88-vdW": [-0.23, -0.68, -0.76, -0.84], "RPBE": [-0.11, -0.56, -0.63, -0.71]}, "agreement": "The functionals agree on the sign at 300 °C, where they differ by up to 0.50 eV, or 62% of its mean size.", "by_other_methods": {"about": "Enthalpy at 298 K, partly from measurement. The gases and the solid's free atoms are in each method, in Gaussians, with rev-vdW-DF2's vibrations. The atoms condense by their elements' measured enthalpies of sublimation (CRC Handbook, 2000), and a compound forms from its elements in rev-vdW-DF2. It has no spin–orbit coupling, whose lowering of a heavy atom would put deposition further downhill. No rate or simulation uses it. Against the tabulated enthalpies of 12 reductions of gaseous halides and oxides by H₂, the mean absolute error was 0.46 eV (20% of the mean size) in ωB97M-V, 0.55 (23%) in ωB97M(2) and 0.35 (15%) in CCSD(T). So ωB97M-V missed our pass mark (0.5 eV and 15%). On the 26 reactions by which the slabs' methods were checked, the mean absolute error was 0.72 eV (21% of the mean size) in ωB97M-V, 0.85 (25%) in ωB97M(2) and 0.32 (9.4%) in CCSD(T). On the 3 that burn ligands, the mean absolute error was 1.68 eV (2.7% of the mean size) in ωB97M-V, 1.68 (2.7%) in ωB97M(2) and 0.32 (2.1%) in CCSD(T) (on the 1 that gave a value). No scored case had Rh or Ir.", "enthalpy_at_25_°C_eV": {"CCSD(T)": 0.07, "ωB97M-V": -0.3, "ωB97M(2)": 0.07}}}, "doses": [{"dose": "[Cu(Me-amd)]2", "sum": "1/2 [Cu(Me-amd)]2(g) + CH3* → Cu(s) + Me-amd* + CH3(g)", "steps": [{"step": "[Cu(Me-amd)]2(g) → 2 Cu(Me-amd)*", "times": "1/2", "rev-vdW-DF2": [-1.47, 0.0, 3.7, 3.6, 3.6], "r²SCAN+rVV10": [-2.26, 0.0, 3.7, 3.6, 3.6], "optB88-vdW": [-1.63, 0.0, 3.7, 3.6, 3.6], "RPBE": [0.97, 0.97, -12.7, -10.7, -9.3]}, {"step": "Cu(Me-amd)* → Cu* + Me-amd*", "rev-vdW-DF2": [0.08, 0.15, 11.3, 11.5, 11.7], "r²SCAN+rVV10": [0.14, 0.2, 10.7, 11.0, 11.3], "optB88-vdW": [0.07, 0.13, 11.4, 11.6, 11.8], "RPBE": [-0.04, 0.13, 11.5, 11.7, 11.9], "bonds_at_the_saddle": "Cu–N 2.87 Å", "log10_prefactor": 12.8}, {"step": "CH3* → CH3(g)", "rev-vdW-DF2": [1.63, 1.63, -0.2, 2.6, 4.5], "r²SCAN+rVV10": [1.7, 1.7, -0.9, 2.0, 4.1], "optB88-vdW": [1.55, 1.55, 0.6, 3.3, 5.1], "RPBE": [1.05, 1.05, 5.9, 7.7, 8.9], "log10_prefactor": 16.9}, {"step": "Cu* → Cu(s)", "reaction_energy_eV": {"rev-vdW-DF2": -0.81, "r²SCAN+rVV10": -0.97, "optB88-vdW": -0.76, "RPBE": -0.7}}]}, {"dose": "Al(CH3)3", "sum": "Al(CH3)3(g) + Me-amd* → Al(Me-amd)(CH3)2(g) + CH3*", "steps": [{"step": "Al(CH3)3(g) → Al(CH3)3*", "rev-vdW-DF2": [-0.78, 0.0, 5.0, 4.9, 4.9], "r²SCAN+rVV10": [-1.11, 0.0, 5.0, 4.9, 4.9], "optB88-vdW": [-0.85, 0.0, 5.0, 4.9, 4.9], "RPBE": [0.27, 0.27, -1.9, -1.2, -0.7]}, {"step": "Al(CH3)3* → Al(CH3)2* + CH3*", "note": "Its top isn't a converged saddle, but is held where a learned potential's was.", "rev-vdW-DF2": [0.06, 0.23, 10.6, 11.0, 11.3], "r²SCAN+rVV10": [-0.01, 0.21, 10.8, 11.2, 11.5], "optB88-vdW": [0.16, 0.3, 9.9, 10.5, 10.8], "RPBE": [0.05, 0.25, 10.4, 10.9, 11.2], "log10_prefactor": 13.1}, {"step": "Al(CH3)2* + Me-amd* → Al(Me-amd)(CH3)2*", "rev-vdW-DF2": [-0.6, 0.0, 11.9, 11.8, 11.7], "r²SCAN+rVV10": [-0.61, 0.0, 11.5, 11.5, 11.4], "optB88-vdW": [-0.65, 0.0, 12.5, 12.2, 12.1], "RPBE": [-0.21, 0.14, 9.6, 9.9, 10.0], "bonds_at_the_saddle": "Al–N 3.46 Å", "log10_prefactor": 11.8}, {"step": "Al(Me-amd)(CH3)2* → Al(Me-amd)(CH3)2(g)", "rev-vdW-DF2": [0.95, 0.95, 10.7, 12.3, 13.1], "r²SCAN+rVV10": [1.39, 1.39, 6.0, 8.4, 10.1], "optB88-vdW": [1.07, 1.07, 9.5, 11.3, 12.6], "RPBE": [-1.02, 0.0, 13.0, 13.1, 13.1], "log10_prefactor": 20.7}]}]}, "competing_reactions": {"fastest_steps_of_each_reactant_and_ligand": {"Cu(Me-amd)*": [{"step": "Cu(Me-amd)* → Cu* + Me-amd*", "values": "as above"}, {"step": "Cu(Me-amd)* + H* → Cu* + HMe-amd*", "note": "Its top is the highest of several saddles.", "rev-vdW-DF2": [0.05, 0.77, 6.0, 7.3, 8.3], "r²SCAN+rVV10": [0.33, 0.94, 4.1, 5.8, 7.0], "optB88-vdW": [0.02, 0.79, 5.6, 7.1, 8.1], "RPBE": [-0.3, 0.68, 6.8, 8.1, 8.9], "bonds_at_the_saddle": "Cu–N 1.99 Å, N–H 1.57 Å", "log10_prefactor": 14.1}, {"step": "Cu(Me-amd)* → Cu(CH3NC(CH3)NCH2)* + H*", "rev-vdW-DF2": [0.6, 1.01, 4.5, 6.0, 7.2], "r²SCAN+rVV10": [0.45, 1.03, 4.3, 5.9, 7.1], "optB88-vdW": [0.71, 1.06, 3.9, 5.6, 6.8], "RPBE": [0.49, 1.03, 4.2, 5.8, 7.0], "bonds_at_the_saddle": "C–H 1.79 Å", "log10_prefactor": 14.9}, {"step": "Cu(Me-amd)* → Cu(Me-amd)(g)", "rev-vdW-DF2": [3.0, 3.0, -11.6, -6.2, -2.5], "r²SCAN+rVV10": [3.62, 3.62, -18.2, -11.6, -7.1], "optB88-vdW": [3.09, 3.09, -12.6, -7.0, -3.2], "RPBE": [1.47, 1.47, 4.7, 7.2, 9.0], "log10_prefactor": 20.2}], "Al(CH3)3*": [{"step": "Al(CH3)3* → Al(CH3)2* + CH3*", "values": "as above"}, {"step": "Al(CH3)3* → Al(CH3)3(g)", "rev-vdW-DF2": [0.78, 0.78, 8.6, 9.9, 10.8], "r²SCAN+rVV10": [1.11, 1.11, 5.1, 7.1, 8.4], "optB88-vdW": [0.85, 0.85, 7.9, 9.3, 10.3], "RPBE": [-0.27, 0.0, 13.0, 13.1, 13.1], "log10_prefactor": 16.8}], "Me-amd*": [{"step": "Me-amd* → CH3NC(CH3)NCH2* + H*", "rev-vdW-DF2": [0.62, 1.21, 1.4, 3.4, 4.8], "r²SCAN+rVV10": [0.46, 1.18, 1.7, 3.6, 5.0], "optB88-vdW": [0.7, 1.29, 0.6, 2.7, 4.2], "RPBE": [0.85, 1.39, -0.5, 1.8, 3.4], "bonds_at_the_saddle": "C–H 1.85 Å", "log10_prefactor": 14.0}], "CH3*": [{"step": "CH3* → CH3(g)", "values": "as above"}, {"step": "CH3* → CH2* + H*", "rev-vdW-DF2": [0.78, 1.39, -0.8, 1.6, 3.2], "r²SCAN+rVV10": [0.71, 1.39, -0.8, 1.5, 3.2], "optB88-vdW": [0.83, 1.44, -1.3, 1.1, 2.8], "RPBE": [0.87, 1.47, -1.6, 0.9, 2.6], "bonds_at_the_saddle": "C–H 2.09 Å", "log10_prefactor": 13.8}]}, "the_precursor_alone": {"about": "One dose and purge of the precursor on the clean face at 400 °C, in rev-vdW-DF2's simulation.", "gases_given_off_less_taken_up_per_nm2": {"CH3NC(CH3)NCH2(g)": 120000, "[Cu(Me-amd)]2(g)": -120000, "HMe-amd(g)": 120000, "H2(g)": 2400, "CH3CHNCH3(g)": 78, "HCN(g)": 76, "CH3NCCH2(g)": 0.046}, "left_on_each_nm2": {"CN*": 2.0}, "one_of_its_routes": "[Cu(Me-amd)]2(g) → 2 Cu(s) + HMe-amd(g) + CH3NC(CH3)NCH2(g)", "steps": [{"step": "[Cu(Me-amd)]2(g) → 2 Cu(Me-amd)*", "values": "as above"}, {"step": "Cu(Me-amd)* → Cu* + Me-amd*", "times": "2", "values": "as above"}, {"step": "Me-amd* → CH3NC(CH3)NCH2* + H*", "values": "as above"}, {"step": "Me-amd* + H* → HMe-amd*", "rev-vdW-DF2": [-0.02, 0.79, 5.1, 6.5, 7.5], "r²SCAN+rVV10": [0.19, 0.92, 3.7, 5.3, 6.5], "optB88-vdW": [-0.05, 0.83, 4.6, 6.1, 7.2], "RPBE": [-0.26, 0.82, 4.7, 6.2, 7.3], "bonds_at_the_saddle": "N–H 1.51 Å", "log10_prefactor": 13.4}, {"step": "HMe-amd* → HMe-amd(g)", "rev-vdW-DF2": [1.0, 1.0, 7.5, 9.1, 10.3], "r²SCAN+rVV10": [1.24, 1.24, 4.8, 7.0, 8.4], "optB88-vdW": [1.09, 1.09, 6.5, 8.3, 9.6], "RPBE": [-0.1, 0.0, 13.0, 13.1, 13.1], "log10_prefactor": 17.9}, {"step": "CH3NC(CH3)NCH2* → CH3NC(CH3)NCH2(g)", "rev-vdW-DF2": [1.54, 1.54, 2.7, 5.4, 7.3], "r²SCAN+rVV10": [2.03, 2.03, -2.5, 1.1, 3.6], "optB88-vdW": [1.55, 1.55, 2.6, 5.3, 7.2], "RPBE": [0.09, 0.09, 13.0, 13.1, 13.1], "log10_prefactor": 19.0}, {"step": "Cu* → Cu(s)", "times": "2", "values": "as above"}]}, "by_thermodynamics": {"about": "Each reactant's most favourable overall reaction by itself or with the film, whatever its rate, among the calculated solids and this network's gases, by rev-vdW-DF2's free energy at 300 °C.", "[Cu(Me-amd)]2": {"reaction": "[Cu(Me-amd)]2(g) → 2 Cu(s) + 7/2 C(s) + 2 N2(g) + 9/2 CH4(g)", "electronic energy, and free energy at 200, 300 and 400 °C with each gas at 1 bar, in eV": {"rev-vdW-DF2": [-3.66, -7.67, -8.4, -9.12], "r²SCAN+rVV10": [-4.01, -8.01, -8.75, -9.47], "optB88-vdW": [-3.77, -7.77, -8.5, -9.22], "RPBE": [-4.33, -8.33, -9.06, -9.79]}, "agreement": "The functionals agree on the sign at 300 °C, where they differ by up to 0.66 eV, or 8% of its mean size."}, "Al(CH3)3": {"reaction": "3 Cu(s) + Al(CH3)3(g) → Cu3Al(s) + 3/4 C(s) + 9/4 CH4(g)", "electronic energy, and free energy at 200, 300 and 400 °C with each gas at 1 bar, in eV": {"rev-vdW-DF2": [-2.03, -2.38, -2.45, -2.52], "r²SCAN+rVV10": [-2.12, -2.47, -2.55, -2.61], "optB88-vdW": [-1.83, -2.18, -2.25, -2.32], "RPBE": [-1.89, -2.24, -2.31, -2.38]}, "agreement": "The functionals agree on the sign at 300 °C, where they differ by up to 0.30 eV, or 13% of its mean size."}}, "decomposition_in_the_gas": {"method": "Single points in Gaussian bases in our DFT code, on PBE0-D3(BJ) structures, for the single steps that a search with the learned potential OrbMol-v2 found likeliest. Saddles have transition-state theory's rates, and bonds that break without one a ceiling, from rejoining at every collision. The rates are for 10 Pa of the vapour in 100 Pa of N2, and are forward ones alone, so less is lost where the products rejoin. Surfaces, chains and routes of several steps aren't counted, and can be far faster. Against 5 measured rates of silanes' and aluminium alkyls' eliminations at high pressure, the rates were off by a mean factor of 18.1 in ωB97M-V, 19.8 in PBE0-D3(BJ) and 86.0 in r²SCAN-D4. As free-energy barriers, in ωB97M-V, 8 differences between them of over 0.2 eV (0.68 on average) were 29% off, and 100% had the right sign. So ωB97M-V missed our pass mark (tenfold, with differences under 50% off and 85% right in sign). No transition metal's rate was checked, nor the slowing at low pressure. These rates aren't in the simulation.", "[Cu(Me-amd)]2": {"fastest_at_400_°C": "Cu(Me-amd) → CuH + CH3NC(CH3)NCH2", "doubts": ["These are the rates of the route through single Cu(Me-amd) alone, and neither the vapour's rate nor a ceiling on it: at 300 °C it's mostly oligomers, which may decompose far faster by themselves."], "log10 of the calculated channels' forward rate per second at 200, 300 and 400 °C": {"ωB97M-V": [-14.0, -7.5, -3.3], "PBE0-D3(BJ)": [-16.1, -9.0, -4.3], "r²SCAN-D4": [-18.1, -10.8, -6.0], "ωB97M(2)": [-18.1, -10.6, -5.7], "CCSD(T)": [-17.8, -10.3, -5.5]}, "notes_on_the_results": {"doubts": ["The splitting of Cu2(Me-amd)2 isn't counted as decomposition. In ωB97M-V, under 0.1% of the formula units in 10 Pa are single Cu(Me-amd) at 100 °C, and under 0.1% at 400 °C. The total lacks their reactions with each other, and the oligomers' own channels."]}}, "Al(CH3)3": {"fastest_at_400_°C": "Al(CH3)3 → Al(CH3)2 + CH3", "log10 of a ceiling on the calculated channels' forward rate per second at 200, 300 and 400 °C": {"ωB97M-V": [-21.6, -14.8, -9.9], "PBE0-D3(BJ)": [-18.9, -12.6, -8.1], "r²SCAN-D4": [-17.6, -11.4, -7.1], "ωB97M(2)": [-21.1, -14.3, -9.6], "CCSD(T)": [-20.3, -13.7, -9.0]}}}}, "simulated_growth": {"about": "Simulated every 25 °C. Growth is the metal's atoms a nm² in the last cycle, and counts from 0.15. It's unlimited, as in chemical vapour deposition, if it's over 30 or if a dose of the precursor by itself still deposits over a quarter as much after 200 to 1,900 s of it, on the shared steps, which lack any traps or routes that this cycle's add. That deposit may then still be changing, by tenfold or more. What one reactant deposits otherwise is named at about that share, and etching is a net loss of the metal. Such rates assume an endless supply of gas. Self-limited growth needn't be saturated, since the cycle may clear the residues that stop a reactant by itself. A window is where growth is self-limited, the metal's share of the deposit is within 9 at.% of the film's, the precursor doesn't go on depositing with its residues, and no foreign solid is named. One is named only if it's favoured at the end of every dose (in unlimited growth, of the precursor's), among the elements and the incomplete set of compounds, nearly all binary, that were calculated. The face also has to hold over one atom a nm² of each of its foreign elements, even if only in whole ligands, so a solid may be favoured within a window too. Of several, the one that gains most for each of its atoms is named, though another may be more stable. Wherever growth passed those tests as self-limited, up to five cycles were also run with the precursor's dose 100 times as long, and likewise with that of any co-reactant with Al or Zn. The precursor's part of a deposit is its metal, and that co-reactant's is all the rest. Unless that part was then under 4.5 atoms a nm², or under 7.5 times the usual growth, whole runs followed with the dose 10 and 100 times as long, and one that swings gives its mean. A rise from one length to the next is steep if each usual dose's length adds over 0.15 atoms a nm², and over a quarter of the usual growth. Growth doesn't count as self-limited where that part passes 45 atoms a nm² (80 for the precursor on a metal, with a co-reactant of Si or B, or with one of Al or Zn where the precursor alone deposits under 0.15) with or after a steep rise, even if it then levels off. Where the hundredfold dose gave under 45, but over 13.5 and over 22.5 times the usual growth, a dose 1,000 times as long was run too, which counts only if its own rise is steep. All those runs start from the clean face, which a longer dose can poison sooner, so a rise can be missed. The amounts are given up to 400 °C, and not for the further runs. All four functionals put every checked deposition from a halide, a carbonyl or RuO4 too far uphill, by about half of its enthalpy's mean size, so a lack of growth, or etching, may be false even where they agree.", "doubt": "As the precursor lands, a ligand already lets go of much of its hold on the metal, so its binding includes that, and its first barriers aren't those of the whole molecule. Whether a search finds such a form is partly chance, and can make similar precursors' binding differ by over 2 eV. The precursor's carbon has no sink in the model's main runs, so any that stays shuts the face, and limits the growth by assumption. A lack of deposition by the precursor alone, or a window's upper end, is therefore no sign that it's stable. In the other limit, if its carbon can also become graphite with no barrier, which may be too easy, the precursor alone first goes on depositing at 125 °C in rev-vdW-DF2. Only bare C atoms and chains become graphite, so any other fragments can jam the face, and delay that by over 100 K. Whether rev-vdW-DF2 has a window rests on which adsorbates are assumed to crowd each other.", "rev-vdW-DF2": {"outcomes": {"50 to 75 °C": "no growth of Cu", "100 °C": "growth; the deposit rises steeply with a longer dose of [Cu(Me-amd)]2, to several layers", "125 to 175 °C": "unlimited growth", "200 to 225 °C": "unlimited growth, with solid C favoured", "250 °C": "unlimited growth", "275 °C": "unlimited growth, with solid C favoured", "300 to 650 °C": "unlimited growth, with solid AlN favoured"}, "°C": [100, 150, 200, 250, 300, 350, 400], "Cu in a cycle": [0.68, 7.5, 140, 2500, 24000, 120000, 240000], "Al in a cycle": [0, 0, 0, 0, 0, 0, 1.9], "Cu from the precursor alone, with no sink for its carbon": [0.11, 6.2, 170, 2400, 23000, 120000, 240000], "Cu from the precursor alone, if its residues can form solids, and its carbon graphite, with no barrier": [0.11, 6.2, 170, 2400, 23000, 120000, 240000], "atoms from Al(CH3)3 alone, in one dose after a long exposure of the clean face": [0, 0, 0, 0, 0.03, 0.41, 3.9], "atoms a nm² in a cycle with longer doses of [Cu(Me-amd)]2": {"100 °C, where a longer dose's amounts are still changing": {"times as long": [1, 10, 100, 1000], "Cu": [0.68, 0.89, 24, 330]}}, "still_changing_in_the_last_cycle": "125 and 175 to 200 °C", "C left in broken ligands by its first dose": [0.28, 2.1, 1.2, 0.32, 0.34, 1.1, 2.0], "at_75_°C_where_the_cycles_give_no_growth": {"left_on_each_nm2": {"CH3*": 7.6}, "most_limiting_step": "CH3* → CH3(g), in the dose and purge of [Cu(Me-amd)]2. Its barrier on the bare face is 1.63 eV. Made ten times faster both ways, it raises the growth a few cycles later from 0.068 to 0.38, the most of 5 tried that pile up no residue. Over the last 20 of 200 more cycles the mean growth is 0.38 with that haste, and 0.068 without."}}, "r²SCAN+rVV10": {"outcomes": {"50 °C": "no growth of Cu", "75 °C": "self-limited growth", "100 to 125 °C": "unlimited growth", "150 to 200 °C": "unlimited growth, with solid C favoured", "225 °C": "unlimited growth, with solid Cu3Al favoured", "250 to 625 °C": "unlimited growth, with solid AlN favoured", "650 °C": "unlimited growth, off the film's composition, with solid AlN favoured"}, "°C": [100, 150, 200, 250, 300, 350, 400], "Cu in a cycle": [3.5, 31, 85, 2000, 34000, 170000, 240000], "Al in a cycle": [0, 0, 0, 0, 0.33, 7.3, 66], "Cu from the precursor alone, with no sink for its carbon": [1.7, 37, 81, 1800, 33000, 170000, 240000], "Cu from the precursor alone, if its residues can form solids, and its carbon graphite, with no barrier": [1.7, 37, 81, 1800, 33000, 170000, 240000], "atoms from Al(CH3)3 alone, in one dose after a long exposure of the clean face": [0, 0, 0, 0.067, 0.99, 10, 71], "atoms a nm² in a cycle with longer doses of [Cu(Me-amd)]2": {"75 °C": {"times as long": [1, 10, 100], "Cu": [0.84, 3.6, 14]}}, "still_changing_in_the_last_cycle": "75 and 150 to 175 °C", "C left in broken ligands by its first dose": [0.32, 1.7, 4.7, 1.5, 1.5, 2.0, 4.1], "at_50_°C_where_the_cycles_give_no_growth": {"left_on_each_nm2": {"CH3*": 7.6}, "most_limiting_step": "CH3* → CH3(g), in the dose and purge of [Cu(Me-amd)]2. Its barrier on the bare face is 1.70 eV. Made ten times faster both ways, it raises the growth a few cycles later from 0.096 to 0.57, the most of 5 tried that pile up no residue. Over the last 20 of 200 more cycles the mean growth is 0.57 with that haste, and 0.096 without."}}, "optB88-vdW": {"outcomes": {"50 °C": "no growth of Cu", "75 to 125 °C": "self-limited growth", "150 to 175 °C": "unlimited growth", "200 to 250 °C": "unlimited growth, with solid C favoured", "275 °C": "unlimited growth", "300 °C": "unlimited growth, with solid Cu3Al favoured", "325 to 650 °C": "unlimited growth, with solid AlN favoured"}, "°C": [100, 150, 200, 250, 300, 350, 400], "Cu in a cycle": [1.8, 2.9, 30, 490, 5600, 36000, 160000], "Al in a cycle": [0, 0, 0, 0, 0, 0, 1.4], "Cu from the precursor alone, with no sink for its carbon": [0.13, 1.8, 30, 490, 5600, 36000, 160000], "Cu from the precursor alone, if its residues can form solids, and its carbon graphite, with no barrier": [0.13, 1.8, 30, 490, 5600, 36000, 160000], "atoms from Al(CH3)3 alone, in one dose after a long exposure of the clean face": [0, 0, 0, 0, 0.02, 0.3, 2.9], "atoms a nm² in a cycle with longer doses of [Cu(Me-amd)]2": {"125 °C": {"times as long": [1, 10, 100], "Cu": [2.3, 4.7, 28]}}, "still_changing_in_the_last_cycle": "175 to 225 °C", "C left in broken ligands by its first dose": [0, 0.39, 0.29, 0.1, 0.036, 0.19, 0.43], "at_50_°C_where_the_cycles_give_no_growth": {"left_on_each_nm2": {"CH3*": 7.7}, "most_limiting_step": "CH3* → CH3(g), in the dose and purge of [Cu(Me-amd)]2. Its barrier on the bare face is 1.55 eV. Made ten times faster both ways, it raises the growth a few cycles later from 0.066 to 0.38, the most of 5 tried that pile up no residue. Over the last 20 of 200 more cycles the mean growth is 0.41 with that haste, and 0.066 without."}}, "RPBE": {"outcomes": {"50 to 225 °C": "no growth of Cu", "250 to 375 °C": "no growth of Cu, with solid C favoured", "400 °C": "no growth of Cu, with solid C favoured; the co-reactant by itself, from the clean face, goes on depositing its own metal", "425 °C": "unlimited growth, with solid C favoured; the co-reactant by itself, from the clean face, goes on depositing its own metal", "450 to 475 °C": "unlimited growth, with solid Cu9Al4 favoured; the co-reactant by itself, from the clean face, goes on depositing its own metal", "500 to 550 °C": "unlimited growth, off the film's composition, with solid Cu9Al4 favoured; the co-reactant by itself, from the clean face, goes on depositing its own metal", "575 °C": "unlimited growth, off the film's composition, with solid Cu9Al4 favoured", "600 to 650 °C": "unlimited growth, with solid Cu9Al4 favoured"}, "°C": [100, 150, 200, 250, 300, 350, 400], "Cu in a cycle": [0, 0, 0, 0, 0, 0.013, 0.12], "Cu from the precursor alone, with no sink for its carbon": [0, 0, 0, 0, 0, 0.012, 0.12], "Cu from the precursor alone, if its residues can form solids, and its carbon graphite, with no barrier": [0, 0, 0, 0, 0, 0.012, 0.12], "atoms from Al(CH3)3 alone, in one dose after a long exposure of the clean face": [0, 0, 0, 0, 0, 0.06, 0.24], "C left in broken ligands by its first dose": [0, 0, 0, 0, 0, 0, 0], "at_400_°C_where_the_cycles_give_no_growth": {"left_on_each_nm2": {"Al(Me-amd)*": 2.9, "Al*": 2.8}, "most_limiting_step": "Cu(Me-amd)(g) → Cu(Me-amd)*, in the dose and purge of [Cu(Me-amd)]2. Its barrier on the bare face is 0.00 eV. Made ten times faster both ways, it raises the growth a few cycles later from 0.12 to 0.35, the most of 8 tried that pile up no residue. Over the last 20 of 200 more cycles the mean growth is 0.35 with that haste, and 0.12 without."}}, "rev-vdW-DF2, if every adsorbate crowds every other": {"50 to 75 °C": "no growth of Cu", "100 °C": "self-limited growth", "125 to 150 °C": "unlimited growth", "175 to 300 °C": "unlimited growth, with solid C favoured", "325 to 350 °C": "no growth of Cu, with solid Cu9Al4 favoured", "375 to 450 °C": "no growth of Cu, with solid C favoured", "475 to 650 °C": "no growth of Cu, with solid Cu9Al4 favoured"}}, "one_simulated_cycle": {"about": "Cycle 100 of rev-vdW-DF2's simulation at 100 °C, on each nm². Only the largest amounts are given.", "doses": [{"dose": "[Cu(Me-amd)]2", "gases_given_off_less_taken_up": {"CH3(g)": 0.37, "[Cu(Me-amd)]2(g)": -0.34, "CH4(g)": 0.13, "CH3NC(CH3)NCH2(g)": 0.11, "HMe-amd(g)": 0.0052}, "left_after_its_purge": {"CH3*": 4.2, "CH3NC(CH3)NC*": 0.61, "Me-amd*": 0.56}}, {"dose": "Al(CH3)3", "gases_given_off_less_taken_up": {"Al(Me-amd)(CH3)2(g)": 0.56, "Al(CH3)3(g)": -0.56, "CH3(g)": 0.041, "CH4(g)": 0.011, "C2H4(g)": 0.0055}, "left_after_its_purge": {"CH3*": 4.8, "CH3NC(CH3)NC*": 0.61}}], "atoms_still_piling_up_in_each_cycle": {"N": 0.0094, "C": 0.0086}}, "simulated_window_up_to_400_°C": {"rev-vdW-DF2": "none", "r²SCAN+rVV10": "75 °C", "optB88-vdW": "75 to 125 °C", "RPBE": "none", "agreement": "The functionals disagree on whether there is one.", "rev-vdW-DF2, if every adsorbate crowds every other": "100 °C", "what the precursor's own deposition leaves of each window if its carbon can also become graphite with no barrier": {"r²SCAN+rVV10": "75 °C", "optB88-vdW": "75 to 125 °C"}}}